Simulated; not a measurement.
{"layers_of": "Cp", "formula": "C5H5", "series": "Only the coverage changes.", "abbreviations": {"Cp": "cyclopentadienyl, C5H5"}, "face": "γ-TiAl(110)", "about": "Part of a network of reactions for the thermal atomic layer deposition of TiAl on itself. The slab was cut from the crystal at rev-vdW-DF2's lattice (a = 2.808, c = 4.064 Å), and is 8.4 Å thick, with its lowest 57% of atoms held and Al outermost. Its indices are those of the usual four-atom cell, whose a is √2 times that one. In rev-vdW-DF2 it had the lowest surface energy, by only 1 to 3%, of 8 endings of 5 low-index faces that aren't polar, each in its smallest cell, at chemical potentials midway between those of the film's equilibria with its two neighbouring solids. In rev-vdW-DF2's tests of this slab with Cl, CO and an adatom, a finer k-mesh than the energies' moved an energy of adsorption by up to 0.02 eV (1.3%), a wider cell (where the site was the same) by 0.02 eV (1.4%), and more held layers by 0.09 eV (6.0%), where the percentages are of those energies' mean size. The film is taken to be this form of the crystal, though it may grow in another, or be amorphous. The clean slab has no moment in rev-vdW-DF2, but r²SCAN+rVV10 has a magnetic state that is 5 meV an atom lower, which isn't used.", "method": "Plane-wave PAW DFT in our DFT code. rev-vdW-DF2 made the structures and vibrations, from starts that learned potentials proposed, and r²SCAN+rVV10, optB88-vdW and RPBE are single points on those structures. optB88-vdW is close kin to rev-vdW-DF2, so their agreement shows little. RPBE has no dispersion, so it binds large fragments too weakly, to the slab and to each other. A star marks what is adsorbed. Energies are electronic, with no zero-point energy unless they say so. PET-MAD ran with D3 dispersion. The slab is Al64Ti48, with its lowest 64 atoms held, in a cell of 1.83 nm² by 27.5 Å, with a dipole correction. Its k-mesh is 2×2 shifted for structures and 2×2 shifted for energies, which are extrapolated from a Gaussian smearing of 0.2 eV. Each energy had a search for lower electronic states. rev-vdW-DF2's also tested for a magnet, and the other methods have spin only where it found one. Each layer is the lowest that was found with every copy whole and touching the slab, and with no atom of the slab over about 1.8 Å from its site. It has to repeat with the cell, so an order that doesn't fit is missed. Copies may not come within bonding distance, of about 1.25 single bonds, except by metal, Si or B atoms, or as bare P. Nothing here tests a layer against breaking up, or against a compound of the film. The cell holds only a few copies, and some counts can't pack evenly in it. So where the binding jumps, and by how much, depends on the cell as well as on the ligand. ", "known_errors": ["Against 9 binding energies of H, O and small molecules on Ru, Rh and Ir, derived from measurements, the mean absolute error was 0.33 eV (29% of the mean size) in rev-vdW-DF2, 0.49 (43%) in r²SCAN+rVV10, 0.33 (29%) in optB88-vdW and 0.29 (25%) in RPBE. In rev-vdW-DF2, all of them were too strong. RPBE's error is mostly that of NH₃ and two alkanes, which it binds too weakly or not at all. In rev-vdW-DF2, 7 differences between them of over 0.2 eV (0.61 on average) were 25% off, and 100% had the right sign. So rev-vdW-DF2 missed our pass mark (0.2 eV and 25%, with differences under 50% off and 85% right in sign). Trends between faces are barely tested. No measured case had a halogen, a precursor or a large ligand, or was on Mo or a compound.", "Against the 7 densest layers seen in vacuum on Ru and Rh, the mean absolute error was 0.10 of a layer (17% of the mean size) in rev-vdW-DF2, 0.14 (23%) in r²SCAN+rVV10, 0.10 (17%) in optB88-vdW and 0.08 (14%) in RPBE. Ours end where one more molecule binds by under 30 kT, partly at assumed temperatures, and Cl's and Br's were 56% and 31% too dense in rev-vdW-DF2, though slow sticking may limit the measured ones. Against 2 measured falls of binding with coverage on Ru, the mean absolute error was 0.18 eV (41% of the mean size) in rev-vdW-DF2, 0.15 (34%) in r²SCAN+rVV10, 0.18 (40%) in optB88-vdW and 0.07 (16%) in RPBE. So rev-vdW-DF2 met our pass mark (20% in the layers, and 0.2 eV and 50% in the falls). No measured case was of a large ligand, or on Mo or a compound.", "For 42 random fragments and faces, a search twice as long from another seed differed by 0.010 eV a copy on average over 216 counts (4% of their mean change with coverage), and 0.24 at worst, where no atom of the slab had moved by over 0.8 Å. Where one had, it was 0.037 eV a copy on average over 69 counts (11% of their mean change with coverage), and 0.23 at worst.", "In 54 random cases with no spin in the narrower cells, VASP's r²SCAN+rVV10 gave the changes in a copy's mean energy with coverage within 0.011 eV of this program's on average (2.4% of their mean size), and 0.05 eV at worst."], "search": "At each count the learned potential PET-MAD began 64 to 96 relaxations, of ordered and random arrangements and of changes to the lowest. Another learned potential also ranked the lowest, with short anneals. DFT relaxed up to 4 of each count, and a lower one may exist.", "reaction": "5 CH4(g) → (Cp)* + 7.5 H2(g)", "how_to_read": "A further copy's energy is the mean for those added since the row before. Structures have z from the clean slab's highest atom, and leave out H. Distances between copies leave out H.", "clean_face_in_rev-vdW-DF2": {"sides_Å": [[13.86, 0.0], [-4.34, 13.17]], "repeats_of_its_smallest_cell": 16, "work_function_eV": 4.27, "highest_atoms_Å": "Ti -0.87 13.17 -1.32; Ti -0.98 8.23 -1.32; Ti 1.40 11.52 -1.32; Ti 1.30 6.58 -1.32; Ti 3.68 9.88 -1.32; Ti 6.06 13.17 -1.32; Ti 1.19 1.65 -1.32; Ti 3.57 4.94 -1.32; Ti 5.95 8.23 -1.32; Ti 8.34 11.52 -1.32; Ti 5.85 3.29 -1.32; Ti 8.23 6.58 -1.32; Ti -3.25 9.88 -1.32; Ti 8.12 1.65 -1.32; Ti 10.50 4.94 -1.32; Ti -1.08 3.29 -1.32; Al -0.92 10.70 0.00; Al -1.03 5.76 0.00; Al 1.35 9.05 0.00; Al 1.24 4.12 0.00; Al 3.63 7.41 0.00; Al 6.01 10.70 0.00; Al -3.20 12.35 0.00; Al 3.52 2.47 0.00; Al 5.90 5.76 0.00; Al 8.28 9.05 0.00; Al 5.80 0.82 0.00; Al 8.18 4.12 0.00; Al 10.56 7.41 0.00; Al 3.73 12.35 0.00; Al 10.45 2.47 0.00; Al 12.73 0.82 0.00"}, "layers": [{"copies": 1, "per_nm²": 0.5, "each_further_copy_eV": {"rev-vdW-DF2": 5.29, "r²SCAN+rVV10": 6.05, "optB88-vdW": 5.22, "RPBE": 6.52, "range": "1.30 eV, 23% of their mean size (0.83 eV without RPBE)", "signs": "agree"}, "in_rev-vdW-DF2": {"copies_by_their_bonds": {"C to 1 Al (×2)": 1}, "bonds_to_the_slab_Å": {"C–Al": "2.31"}, "mean_bader_charge_e": -0.75, "work_function_eV": 4.24, "largest_move_of_a_slab_atom_Å": 0.19, "structure_Å": "C 12.64 1.14 2.47; C 12.22 2.50 2.41; C 10.81 2.54 2.46; C 10.34 1.19 2.61; C 11.45 0.34 2.62"}}, {"copies": 2, "per_nm²": 1.1, "each_further_copy_eV": {"rev-vdW-DF2": 5.28, "r²SCAN+rVV10": 6.05, "optB88-vdW": 5.19, "RPBE": 6.55, "range": "1.36 eV, 24% of their mean size (0.86 eV without RPBE)", "signs": "agree"}, "mean_of_all_copies_eV": {"rev-vdW-DF2": 5.28, "r²SCAN+rVV10": 6.05, "optB88-vdW": 5.21, "RPBE": 6.54}, "in_rev-vdW-DF2": {"copies_by_their_bonds": {"C to 1 Al (×2)": 2}, "bonds_to_the_slab_Å": {"C–Al": "2.31 to 2.32"}, "to_the_nearest_other_copy_Å": "4.58", "mean_bader_charge_e": -0.75, "work_function_eV": 4.24, "largest_move_of_a_slab_atom_Å": 0.18, "structure_Å": "C 5.79 6.03 2.47; C 4.58 5.28 2.61; C 3.50 6.17 2.60; C 4.03 7.50 2.44; C 5.44 7.40 2.40; C 3.77 13.77 2.61; C 3.44 12.38 2.47; C 2.03 12.27 2.41; C 1.48 13.58 2.44; C 2.58 14.50 2.60"}}, {"copies": 3, "per_nm²": 1.6, "each_further_copy_eV": {"rev-vdW-DF2": 5.27, "r²SCAN+rVV10": 6.05, "optB88-vdW": 5.18, "RPBE": 6.56, "range": "1.38 eV, 24% of their mean size (0.87 eV without RPBE)", "signs": "agree"}, "mean_of_all_copies_eV": {"rev-vdW-DF2": 5.28, "r²SCAN+rVV10": 6.05, "optB88-vdW": 5.2, "RPBE": 6.54}, "in_rev-vdW-DF2": {"copies_by_their_bonds": {"C to 1 Al (×2)": 3}, "bonds_to_the_slab_Å": {"C–Al": "2.32"}, "to_the_nearest_other_copy_Å": "4.62 to 4.65", "mean_bader_charge_e": -0.75, "work_function_eV": 4.24, "largest_move_of_a_slab_atom_Å": 0.17, "structure_Å": "C 0.20 8.56 2.58; C 1.32 9.45 2.45; C 0.81 10.78 2.41; C -0.61 10.70 2.46; C -0.97 9.32 2.59; C 6.52 9.02 2.40; C 7.94 9.02 2.45; C 8.37 10.38 2.60; C 7.24 11.20 2.60; C 6.08 10.36 2.45; C 10.37 2.78 2.46; C 9.19 1.98 2.60; C 8.08 2.83 2.59; C 8.55 4.18 2.45; C 9.97 4.14 2.41"}}, {"copies": 4, "per_nm²": 2.2, "each_further_copy_eV": {"rev-vdW-DF2": 5.26, "r²SCAN+rVV10": 6.05, "optB88-vdW": 5.16, "RPBE": 6.59, "range": "1.43 eV, 25% of their mean size (0.89 eV without RPBE)", "signs": "agree"}, "mean_of_all_copies_eV": {"rev-vdW-DF2": 5.27, "r²SCAN+rVV10": 6.05, "optB88-vdW": 5.19, "RPBE": 6.56}, "in_rev-vdW-DF2": {"copies_by_their_bonds": {"C to 1 Al (×2)": 4}, "bonds_to_the_slab_Å": {"C–Al": "2.32 to 2.33"}, "to_the_nearest_other_copy_Å": "4.56 to 4.60", "mean_bader_charge_e": -0.76, "work_function_eV": 4.26, "largest_move_of_a_slab_atom_Å": 0.16, "structure_Å": "C -0.37 8.98 2.40; C 1.04 9.06 2.46; C 1.40 10.44 2.59; C 0.22 11.20 2.58; C -0.89 10.30 2.44; C 5.89 9.45 2.58; C 6.98 8.58 2.59; C 8.18 9.35 2.46; C 7.81 10.72 2.40; C 6.39 10.79 2.44; C 10.13 2.45 2.46; C 8.71 2.41 2.40; C 8.23 3.75 2.44; C 9.36 4.61 2.59; C 10.52 3.83 2.60; C 3.41 2.74 2.46; C 3.06 4.12 2.40; C 1.65 4.23 2.44; C 1.12 2.90 2.58; C 2.18 2.00 2.59"}}, {"copies": 5, "per_nm²": 2.7, "each_further_copy_eV": {"rev-vdW-DF2": 6.04, "r²SCAN+rVV10": 6.84, "optB88-vdW": 5.89, "RPBE": 7.71, "range": "1.82 eV, 27% of their mean size (0.95 eV without RPBE)", "signs": "agree"}, "mean_of_all_copies_eV": {"rev-vdW-DF2": 5.43, "r²SCAN+rVV10": 6.21, "optB88-vdW": 5.33, "RPBE": 6.79}, "in_rev-vdW-DF2": {"copies_by_their_bonds": {"C to 1 Al (×2)": 5}, "bonds_to_the_slab_Å": {"C–Al": "2.21 to 2.52"}, "to_the_nearest_other_copy_Å": "3.20 to 3.70", "mean_bader_charge_e": -0.74, "work_function_eV": 4.31, "largest_move_of_a_slab_atom_Å": 0.22, "structure_Å": "C 4.13 5.71 3.66; C 3.41 6.80 3.17; C 4.26 7.55 2.29; C 5.56 6.89 2.31; C 5.45 5.76 3.15; C 8.91 10.59 2.64; C 8.24 11.80 2.78; C 6.85 11.56 2.66; C 6.65 10.19 2.41; C 7.96 9.55 2.36; C 2.85 1.71 2.67; C 3.11 3.03 2.24; C 1.83 3.75 2.26; C 0.85 2.82 2.73; C 1.47 1.58 2.94; C 10.28 2.58 2.48; C 8.96 2.03 2.58; C 8.04 3.08 2.56; C 8.77 4.31 2.43; C 10.15 3.99 2.42; C -0.77 10.69 2.45; C -1.08 9.30 2.64; C 0.11 8.58 2.64; C 1.19 9.50 2.45; C 0.64 10.81 2.38"}}, {"copies": 6, "per_nm²": 3.3, "each_further_copy_eV": {"rev-vdW-DF2": 5.92, "r²SCAN+rVV10": 6.64, "optB88-vdW": 5.8, "RPBE": 7.77, "range": "1.97 eV, 30% of their mean size (0.84 eV without RPBE)", "signs": "agree"}, "mean_of_all_copies_eV": {"rev-vdW-DF2": 5.51, "r²SCAN+rVV10": 6.28, "optB88-vdW": 5.41, "RPBE": 6.95}, "in_rev-vdW-DF2": {"copies_by_their_bonds": {"C to 1 Al (×2)": 5, "C to 1 Al": 1}, "bonds_to_the_slab_Å": {"C–Al": "2.15 to 2.43"}, "to_the_nearest_other_copy_Å": "3.19 to 3.71", "mean_bader_charge_e": -0.74, "work_function_eV": 4.29, "largest_move_of_a_slab_atom_Å": 0.21, "structure_Å": "C -1.71 7.16 2.29; C -3.13 7.26 2.39; C -3.62 5.93 2.68; C -2.55 5.06 2.70; C -1.35 5.80 2.43; C 4.24 13.61 2.69; C 3.85 14.96 2.82; C 2.46 15.04 2.66; C 1.95 13.74 2.36; C 3.10 12.83 2.40; C -2.12 12.42 2.15; C -3.21 11.94 2.92; C -2.84 10.72 3.52; C -1.51 10.44 3.17; C -1.04 11.45 2.29; C 2.72 7.15 3.13; C 1.57 7.92 3.21; C 1.78 9.14 2.51; C 3.11 9.13 2.02; C 3.69 7.86 2.34; C 1.75 2.19 3.37; C 0.95 3.23 2.91; C 1.78 4.17 2.20; C 3.14 3.67 2.29; C 3.10 2.46 3.01; C 6.37 9.10 3.56; C 6.06 10.40 3.10; C 7.11 10.84 2.26; C 8.10 9.77 2.20; C 7.60 8.72 3.04"}}, {"copies": 7, "per_nm²": 3.8, "each_further_copy_eV": {"rev-vdW-DF2": 5.97, "r²SCAN+rVV10": 6.66, "optB88-vdW": 5.87, "RPBE": 7.91, "range": "2.04 eV, 31% of their mean size (0.79 eV without RPBE)", "signs": "agree"}, "mean_of_all_copies_eV": {"rev-vdW-DF2": 5.57, "r²SCAN+rVV10": 6.33, "optB88-vdW": 5.47, "RPBE": 7.09}, "in_rev-vdW-DF2": {"copies_by_their_bonds": {"C to 1 Al (×2)": 7}, "bonds_to_the_slab_Å": {"C–Al": "2.18 to 2.45"}, "to_the_nearest_other_copy_Å": "3.17 to 3.29", "mean_bader_charge_e": -0.75, "work_function_eV": 4.18, "largest_move_of_a_slab_atom_Å": 0.2, "structure_Å": "C -1.55 7.37 2.08; C -2.89 7.46 2.52; C -3.21 6.21 3.15; C -2.13 5.36 3.03; C -1.08 6.05 2.33; C 3.30 14.16 1.95; C 1.94 14.20 2.38; C 1.72 13.04 3.18; C 2.88 12.28 3.19; C 3.87 12.94 2.40; C -2.28 12.40 2.13; C -3.26 11.90 3.02; C -2.77 10.73 3.63; C -1.46 10.50 3.17; C -1.13 11.49 2.21; C 5.82 5.19 3.17; C 6.52 4.08 3.67; C 7.78 4.04 3.05; C 7.88 5.10 2.13; C 6.62 5.84 2.19; C 2.60 7.22 3.18; C 1.47 8.04 3.19; C 1.76 9.21 2.42; C 3.11 9.11 1.99; C 3.62 7.85 2.40; C 1.54 2.19 3.39; C 0.93 3.34 2.88; C 1.90 4.09 2.15; C 3.16 3.35 2.25; C 2.91 2.21 3.03; C 6.50 9.07 3.60; C 6.05 10.32 3.12; C 7.03 10.85 2.24; C 8.13 9.89 2.20; C 7.77 8.82 3.07"}}, {"copies": 8, "per_nm²": 4.4, "each_further_copy_eV": {"rev-vdW-DF2": 5.79, "r²SCAN+rVV10": 6.51, "optB88-vdW": 5.68, "RPBE": 7.76, "range": "2.08 eV, 32% of their mean size (0.83 eV without RPBE)", "signs": "agree"}, "mean_of_all_copies_eV": {"rev-vdW-DF2": 5.6, "r²SCAN+rVV10": 6.36, "optB88-vdW": 5.5, "RPBE": 7.17}, "in_rev-vdW-DF2": {"copies_by_their_bonds": {"C to 1 Al (×2)": 8}, "bonds_to_the_slab_Å": {"C–Al": "2.24 to 2.38"}, "to_the_nearest_other_copy_Å": "3.21 to 3.29", "mean_bader_charge_e": -0.75, "work_function_eV": 4.16, "largest_move_of_a_slab_atom_Å": 0.16, "structure_Å": "C -1.52 7.49 1.93; C -2.86 7.56 2.41; C -3.08 6.40 3.22; C -1.93 5.61 3.18; C -0.96 6.25 2.35; C 3.24 14.07 1.93; C 1.91 14.14 2.41; C 1.69 12.98 3.22; C 2.83 12.19 3.18; C 3.80 12.83 2.35; C -2.43 12.42 2.19; C -3.31 11.81 3.12; C -2.70 10.68 3.66; C -1.40 10.58 3.13; C -1.20 11.63 2.20; C 5.79 5.23 3.12; C 6.41 4.09 3.66; C 7.70 4.00 3.13; C 7.90 5.04 2.20; C 6.67 5.84 2.19; C 11.70 0.73 3.22; C 10.59 1.57 3.18; C 10.89 2.69 2.35; C 12.25 2.55 1.93; C 12.73 1.30 2.41; C 2.60 7.31 3.22; C 1.49 8.15 3.18; C 1.79 9.27 2.35; C 3.15 9.13 1.93; C 3.63 7.88 2.41; C 1.78 2.43 3.66; C 1.28 3.63 3.13; C 2.21 4.15 2.20; C 3.35 3.22 2.19; C 3.05 2.19 3.12; C 6.54 9.01 3.66; C 6.04 10.21 3.13; C 6.97 10.73 2.20; C 8.11 9.81 2.19; C 7.81 8.78 3.12"}}, {"copies": 9, "per_nm²": 4.9, "mean_of_all_copies_eV": {"rev-vdW-DF2": 5.94, "r²SCAN+rVV10": 6.7, "optB88-vdW": 5.83, "RPBE": 7.57}, "in_rev-vdW-DF2": {"copies_by_their_bonds": {"C to 1 Al": 6, "C to 1 Al (×2); C to 2 Al and 1 Ti; H to 1 Ti": 1, "C to 1 Al (×2); C to 1 Al and 1 Ti (×2); C to 1 Al and 2 Ti; H to 1 Al": 1, "C to 1 Al (×2); C to 1 Al and 1 Ti; C to 1 Al and 2 Ti": 1}, "bonds_to_the_slab_Å": {"C–Al": "2.05 to 2.53", "C–Ti": "2.18 to 2.65", "H–Al": "1.99", "H–Ti": "2.13"}, "to_the_nearest_other_copy_Å": "3.03 to 3.31", "mean_bader_charge_e": -1.01, "work_function_eV": 4.47, "largest_move_of_a_slab_atom_Å": 1.58, "structure_Å": "C 8.42 8.97 2.45; C 9.67 9.52 2.98; C 9.36 10.50 3.90; C 7.93 10.58 4.04; C 7.36 9.65 3.20; C 1.37 3.21 4.17; C 2.72 2.94 3.78; C 3.04 3.74 2.70; C 1.85 4.50 2.31; C 0.85 4.16 3.31; C 10.61 2.15 3.37; C 11.92 2.24 3.91; C 12.71 1.27 3.31; C 11.93 0.57 2.30; C 10.58 1.16 2.39; C 4.94 6.26 3.12; C 3.96 7.24 3.00; C 4.32 8.12 1.95; C 5.57 7.66 1.40; C 5.96 6.50 2.16; C 1.24 0.93 1.28; C 2.70 0.94 0.89; C 3.25 -0.46 1.17; C 2.19 -1.11 1.95; C 1.06 -0.33 2.02; C 3.36 13.24 4.18; C 4.50 12.36 4.22; C 4.48 11.56 3.11; C 3.33 11.93 2.28; C 2.65 12.97 3.04; C 11.79 4.67 1.29; C 10.39 4.34 0.80; C 9.72 5.73 0.74; C 10.43 6.47 1.88; C 11.62 5.82 2.16; C 0.48 7.94 2.98; C -0.59 8.34 3.75; C -0.61 9.78 3.79; C 0.44 10.26 3.04; C 1.17 9.12 2.46; C 7.36 4.62 4.64; C 8.10 4.29 3.54; C 7.44 3.17 2.83; C 6.23 2.92 3.63; C 6.20 3.77 4.70"}}, {"copies": 10, "per_nm²": 5.5, "mean_of_all_copies_eV": {"rev-vdW-DF2": 6.22, "r²SCAN+rVV10": 7.01, "optB88-vdW": 6.14, "RPBE": 7.94}, "in_rev-vdW-DF2": {"copies_by_their_bonds": {"C to 1 Al": 5, "C to 1 Al (×2); C to 2 Al and 1 Ti; H to 1 Ti": 1, "C to 1 Al (×2)": 1, "C to 1 Al; C to 1 Al and 1 Ti; C to 1 Al and 2 Ti; H to 1 Ti (×2)": 1, "C to 1 Al; C to 1 Al and 1 Ti; C to 1 Al and 2 Ti; H to 1 Al and 1 Ti; H to 1 Ti": 1, "C to 1 Al; C to 1 Al and 1 Ti; C to 1 Al and 2 Ti; C to 2 Al and 1 Ti": 1}, "bonds_to_the_slab_Å": {"C–Al": "2.06 to 2.53", "C–Ti": "2.12 to 2.66", "H–Al": "2.02", "H–Ti": "1.85 to 2.11"}, "to_the_nearest_other_copy_Å": "2.95 to 3.13", "mean_bader_charge_e": -1.14, "work_function_eV": 4.43, "largest_move_of_a_slab_atom_Å": 1.37, "structure_Å": "C 10.26 1.54 2.18; C 11.08 1.59 3.34; C 12.10 0.66 3.21; C 11.97 -0.02 1.97; C 10.78 0.51 1.29; C 2.96 3.48 4.55; C 3.49 4.69 3.98; C 4.02 4.40 2.75; C 3.82 2.97 2.44; C 3.15 2.46 3.65; C 1.31 8.78 3.21; C 2.55 8.75 3.87; C 3.39 7.86 3.20; C 2.72 7.33 2.06; C 1.38 7.95 2.07; C 8.27 5.25 5.01; C 8.15 5.98 3.85; C 9.22 5.59 2.91; C 10.01 4.61 3.68; C 9.42 4.40 4.90; C -2.38 8.26 2.89; C -2.15 7.60 1.61; C -1.84 8.68 0.59; C -2.12 9.96 1.31; C -2.38 9.60 2.71; C -2.87 12.46 4.20; C -2.44 12.85 2.94; C -1.02 12.50 2.79; C -0.66 11.92 4.08; C -1.76 11.90 4.91; C 6.77 2.12 2.95; C 6.98 1.32 1.76; C 7.28 2.25 0.62; C 7.09 3.63 1.21; C 6.81 3.44 2.65; C 6.25 9.51 3.58; C 7.34 10.39 3.91; C 8.42 10.05 3.15; C 8.07 8.91 2.29; C 6.67 8.62 2.62; C 2.63 12.37 4.13; C 4.05 12.60 4.23; C 4.66 12.02 3.14; C 3.64 11.41 2.29; C 2.38 11.65 2.99; C 0.45 2.88 0.90; C -1.08 2.87 0.95; C -1.36 4.36 1.24; C -0.27 4.71 2.18; C 0.81 3.90 1.98"}}], "denser_layers": "The search stopped once further copies bound over 3.5 eV more weakly than a lone one on PET-MAD. Beyond 9 in the cell further copies bind over 3.5 eV more weakly than a lone one in rev-vdW-DF2, so those rows are forced packings. A real layer may saturate well before that, or take up more by rebuilding the face further.", "lower_structures": ["In rev-vdW-DF2, with 10 in the cell, a start in which a copy broke up ended 0.77 eV a cell lower, so that layer is at best metastable."], "whether_the_methods_agree_on_further_copies": {"margin_eV": 0.05, "on_each_member's_sign": {"agree": 8, "disagree": 0}, "on_each_pair's_order": {"agree": 17, "disagree": 4, "too_close_to_tell": 7}}, "doubts": ["Some of these results are doubtful; see the notes after them."], "notes_on_the_results": {"doubts": ["With 9, 10 in the cell, atoms of the slab move by up to 1.6 Å, which the listed structures don't show. So those energies include a lifting of atoms or a rebuilding of the face, which wasn't searched for itself. They can lie several eV a cell above the lowest, so no further copy's energy is listed between such a row and the next."]}, "run_times": ["a search for a fragment's layers with the learned potential PET-MAD (222 atoms): 8,778 s on 16 vCPUs (AMD EPYC).", "anneals by molecular dynamics, and relaxations with a learned potential, and not DFT, 10 runs (122 to 212 atoms): 97 to 159 s each on one shared H100.", "relaxations with a learned potential, and not DFT, 10 runs (122 to 212 atoms): 2 to 5 s each on one shared H100.", "rev-vdW-DF2 relaxation of a slab in our DFT code, 41 runs (112 to 212 atoms): 58 to 1,347 s each on 16 vCPUs (AMD EPYC, Intel Xeon).", "rev-vdW-DF2 single point on a slab in our DFT code, with a search for lower electronic states, 12 runs (112 to 212 atoms): 32 to 1,620 s each on 16 vCPUs (AMD EPYC, Intel Xeon).", "r²SCAN+rVV10 single point on a slab in our DFT code, with a search for lower electronic states, 11 runs (112 to 212 atoms): 96 to 319 s each on 16 vCPUs (AMD EPYC).", "optB88-vdW single point on a slab in our DFT code, with a search for lower electronic states, 11 runs (112 to 212 atoms): 53 to 139 s each on 16 vCPUs (AMD EPYC, Intel Xeon).", "RPBE single point on a slab in our DFT code, with a search for lower electronic states, 11 runs (112 to 212 atoms): 35 to 144 s each on 16 vCPUs (AMD EPYC, Intel Xeon)."]}